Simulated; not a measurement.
{"formula": "MgCd2Te3", "space_group": "Cc", "property": "lattice thermal conductivity", "of": {"temperature_K": 600}, "method": {"name": "the phonons' Boltzmann equation with three-phonon, four-phonon and isotope scattering, and wave-like tunnelling between branches, on forces from r²SCAN+rVV10", "program": "The DFT code, phono3py 4.13 and FourPhonon 1.3, with our own scripts for the force constants", "known_error": "In our tests near 300 K, some in PBEsol, crystals that were too anharmonic for this method or had imaginary modes came out at 0.3 to 4 times the measured value."}, "notes": ["Mg and Cd are ordered here on sites with like surroundings, over which a real sample may mix them at random. The conductivity is the ordered model's. Scattering by disorder is left out, so the disordered alloy's may be several times lower, above all where it mixes unlike masses.", "An element's sites are numbered in the order in which the structure lists them.", "Wavevectors q are in the reciprocal axes of the conventional cell.", "The values leave out spin–orbit coupling.", "The remaining notes are on the crystal's structure and ground state.", "The gap in r²SCAN+rVV10 is typically 20 to 30% too narrow, by our tests.", "With spin–orbit coupling a gap in r²SCAN+rVV10 is usually too narrow, so it needn't be nearer the real one than the gap without."], "caution": "Some of these results are doubtful; see the notes after them.", "structure": {"cell": {"a": 7.946, "b": 13.766, "c": 7.953, "beta": 109.47}, "sites": [["Mg", "4a", 0, 0.0829, 0], ["Cd", "4a", 0.0007, 0.2493, 0.5018], ["Cd", "4a", 0.0013, 0.4166, 0.0012], ["Te", "4a", 0.3715, 0.0836, 0.1244], ["Te", "4a", 0.3776, 0.2522, 0.6251], ["Te", "4a", 0.3784, 0.4189, 0.1291]], "relaxed_in": "r²SCAN+rVV10", "starting_structure": "a calculated one from the Alexandria database"}, "values": {"conductivity_W_per_m_K": null}, "ground_state": {"method": "r²SCAN+rVV10", "program": "dft", "energy_above_hull_meV_per_atom": 2, "magnetic_order": "none"}, "notes_on_the_results": {"notes": ["The conductivity isn't settled, since in displacements as large as thermal motion's at 600 K the cubic forces are 33.6% of the harmonic ones, and we trust force constants of the lattice at rest only up to 30%. Its phonons' widths are on average 4.9% of their frequencies. The fitted force constants give no imaginary phonon.", "The solution itself came to 1.49 W/(m K), as a mean over directions. That and the figures below may be far off, and count as no values. In our tests, crystals that were too anharmonic mostly came out at 0.4 to 0.9 times their measured conductivities, but CuI at 4 times. The force constants were fitted to the forces in 142 randomly displaced supercells, with Born charges found by perturbation theory with r²SCAN.", "By direction, the solution came to 1.56 W/(m K) along a, 1.41 along b and 1.53 along c, and its principal values are 1.41, 1.48 and 1.58. The lowest lies along b.", "The heat capacity is 1.20 MJ/(m³ K). In displacements as large as classical thermal motion's, the cubic forces are 34% of the harmonic ones. The strongest bonds set that figure, which says little of a loosely held atom. Over all the modes, most of which carry little heat, the phonons' widths are on average 4.9% of their frequencies, and would be 2.2% without four-phonon scattering. Four-phonon collisions make 37% of the scattering of those that carry the heat.", "Half of the heat is carried by phonons below 20 cm⁻¹, and nine tenths below 55, in a spectrum that reaches 265 and whose widest gap runs from 158 to 243. Half is carried by free paths of over 78 nm, in modes that hold 0.46% of the heat capacity. Half is carried by phonons that are faster than 1.6 km/s, and half by those that live longer than 42 ps. These medians follow whichever modes still carry the heat, so more scattering can raise them.", "By frequency, 51% of the heat is carried below 20 cm⁻¹, and from there, in steps of 10 cm⁻¹, the shares are 28, 6, 4, 3, 2 and 2%, with 5% above 80. By branch, counted from the lowest at each wavevector, the first 6 carry 30, 31, 20, 2, 1 and 1%, and the other 30 together 15%.", "These are the 8 modes with the largest shares of the heat on this mesh of 810 wavevectors, each with its number of equivalent wavevectors, its frequency, speed and lifetime, and their joint share: branch 3 at q = (1/9, 0, 0), ×2, 19 cm⁻¹, 3.7 km/s, 75 ps, 3.4%; branch 3 at q = (0, 1/5, 0), ×2, 17 cm⁻¹, 3.4 km/s, 75 ps, 2.9%; branch 3 at q = (1/9, 1/5, 0), ×4, 23 cm⁻¹, 3.2 km/s, 48 ps, 2.9%; branch 3 at q = (0, 0, 1/9), ×2, 18 cm⁻¹, 3.6 km/s, 61 ps, 2.6%; branch 2 at q = (0, 1/5, 1/9), ×4, 13 cm⁻¹, 2.0 km/s, 89 ps, 2.0%; branch 2 at q = (0, 1/5, 0), ×2, 11 cm⁻¹, 2.1 km/s, 130 ps, 2.0%; branch 3 at q = (0, 1/5, 1/9), ×4, 23 cm⁻¹, 3.2 km/s, 33 ps, 1.9%; branch 3 at q = (1/9, 0, −1/9), ×2, 18 cm⁻¹, 3.1 km/s, 61 ps, 1.9%. The modes nearest Γ also stand for the longer waves that the mesh misses, so their shares, and those of the lowest frequencies, depend on the mesh. The four-phonon rates are sampled at random, so the lifetime and share of a mode that is scattered mostly that way can be far off.", "It would be 70% higher without four-phonon scattering, the same with one isotope of each element, and the same by relaxation times, which treat every collision as resisting the flow. Tunnelling between modes gives 9% of it, or 0.13 W/(m K), which is left out of the shares of the heat above. Our own correction for the longest sound waves, which phono3py's mesh samples poorly, gives 14% of the conductivity. In grains of 100 nm, whose walls scatter every phonon, it is 0.91 W/(m K), or 61% as much. Of the heat in those grains, tunnelling aside, half is carried below 25 cm⁻¹ and nine tenths below 75, and the lowest three branches carry 68%. With the bulk crystal's tunnelling, the conductivity within such a grain is 0.93 W/(m K) along a, 0.87 along b and 0.93 along c. Tunnelling isn't calculated again for the mean values without four-phonon scattering, with one isotope of each element and in grains, but is held at 0.13 W/(m K).", "By the fitted force constants, the lowest optical mode at Γ is 29 cm⁻¹, moving the atoms mostly along a, with 51% of its kinetic energy on Te (23% on Te3 and 16% on Te2) and 47% on Cd (25% on Cd2 and 22% on Cd1); and the lowest mode of the waves that double the cell, at q = (0, 0, 1/2), is 24 cm⁻¹, moving the atoms mostly along a, with 56% of its kinetic energy on Te (19% on Te3 and 19% on Te2) and 41% on Cd (21% on Cd1 and 21% on Cd2). Under 40 cm⁻¹ the fit can be off by tens of cm⁻¹, and can hide a weak instability.", "At 600 K its phonons are strongly damped. Heat then also shifts their frequencies, which is left out, and can change the value by a third or more. This cell is nearly made up of copies of a smaller one, whose branches it folds together, so tunnelling's share isn't settled. In our test, on structures that a learned potential relaxed and with its forces, practically pure MgO, Si and AlN in cells of 16 to 64 atoms got 11 to 25% less conductivity than in their own cells, and up to 22% of it counted as tunnelling, against under 1%.", "A separate calculation of its harmonic spectrum, by frozen waves, found no imaginary mode at its own wavevectors."]}, "run_times": {"this_property": ["Drawing of randomly displaced supercells: 2 s on 4 vCPUs (AMD EPYC).", "r²SCAN+rVV10 single point, 146 runs: from 8 s (36 atoms, 4 k-points) to 64 s (60 atoms, 12 k-points) on 16 vCPUs, summing to 51 min.", "r²SCAN DFPT permittivity and Born charges with their ground state (12 atoms, 36 k-points, 180-point k-mesh for the density and further k-points of its own for the field's response): 9 s on one H100 GPU.", "phono3py and FourPhonon, phonon Boltzmann transport with three-phonon scattering and randomly sampled four-phonon processes, after a fit of force constants to given forces (12 atoms, 810 three-phonon q-points): 7.5 min on 16 vCPUs (Intel Xeon).", "Together these used 15 vCPU-hours and 9 s of an H100."]}}